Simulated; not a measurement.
{"formula": "SrPbSnBr6", "space_group": "P4_2nm", "property": "Mössbauer parameters", "of": {"nucleus": "119Sn"}, "method": {"name": "r²SCAN+rVV10", "program": "dft", "known_error": "In our tests its isomer shifts missed 27 measured ones by 0.12 mm/s on average, and its splittings were typically a quarter off, and too large for tin(II)."}, "notes": ["The parameters are for atoms at rest. Velocities are for the γ ray of 23.87 keV. The splitting has the sign of eQVzz, for the excited level's tabulated quadrupole moment Q of −132 mb (Stone, IAEA, INDC(NDS)-0833, 2021).", "The isomer shift is against CaSnO₃ or SnO₂, from the density at the nucleus by a straight line that is fitted to the measured shifts of 27 sites. How well it ranks similar crystals hasn't been tested.", "Spin–orbit coupling is left out, which can move the gradients at and beside Pb and Sn. In our tests it moved some heavy elements' by next to nothing, and Bi's in Bi₂Se₃ by over half.", "The remaining notes are on the crystal's structure and ground state.", "Without spin–orbit coupling, the gap in r²SCAN+rVV10 of a halide of Tl or Pb is typically about 10% too narrow.", "With spin–orbit coupling a gap in r²SCAN+rVV10 is usually too narrow, so it needn't be nearer the real one than the gap without."], "values": {"sites": {"Sn": {"isomer_shift_mm_per_s": 4.24, "quadrupole_splitting_mm_per_s": 0.16, "Vzz_1e21_V_per_m2": -1.83, "asymmetry": 0.38, "Vzz_axis": "along c"}}}, "structure": {"cell": {"a": 7.022, "c": 13.648}, "sites": [["Sr", "2a", 0, 0, 0], ["Pb", "2a", 0, 0, 0.3326], ["Sn", "2a", 0, 0, 0.667], ["Br", "4c", 0.1964, 0.1964, 0.5022], ["Br", "4c", 0.197, 0.197, 0.8293], ["Br", "4c", 0.2016, 0.2016, 0.168]], "relaxed_in": "r²SCAN+rVV10", "starting_structure": "a calculated one from the Alexandria database"}, "ground_state": {"method": "r²SCAN+rVV10", "program": "dft", "energy_above_hull_meV_per_atom": 63, "magnetic_order": "none"}, "notes_on_the_results": {"notes": ["By Löwdin's projections, Sn's valence shell holds 1.95 s and 1.40 p electrons, of which the p orbital along the axis of Vzz holds 0.48 electrons, and the two across it 0.46 each on average. These counts move charge from anions to cations, so they compare only between sites with like neighbours, and to about 0.03 electron. In our tests an imbalance of under 0.2 electron followed the gradient poorly. In a few test crystals an s electron was worth about +3.6 mm/s of shift, and a p electron −0.4."]}, "run_times": {"this_property": ["r²SCAN+rVV10 single point with electric field gradients (18 atoms, 64 k-points): 67 s on 4 vCPUs (Intel Xeon).", "r²SCAN+rVV10 single point (18 atoms, 64 k-points): 97 s on 4 vCPUs (Intel Xeon).", "Together these used 11 vCPU-minutes."]}}